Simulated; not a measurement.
{"formula": "BaSnSi3O9", "space_group": "P-6c2", "property": "point defect", "of": {"defect": "Tm on Ba's site"}, "method": {"name": "r²SCAN supercell at one k-point, searched from several starting structures in PBEsol, corrected for its size, and set against HSE06's band edges, with the 4f electrons of Tm held in the core, as many as Tm³⁺ has", "program": "VASP 6.6.1, with our DFT code for the band edges and the permittivity, and pydefect 0.10.1 for the correction", "known_error": "This sort of defect wasn't checked systematically, but donors' levels deeper than 0.1 eV were 0.4 eV from measured ones on average, and anion vacancies' 0.6 eV; any level at which the 4f shell of Tm gains or loses an electron is missing, and so is any charge that needs one; formation energies were 0.5 eV off for Schottky and Frenkel pairs, nearly all in halides, and a like calculation of neutral oxygen vacancies was 0.8 eV off."}, "notes": ["Charges from +1 to −1 were calculated, in a supercell of 84 atoms whose images lie 9.9 Å apart. There, at one mean-value k-point, away from Γ, VASP relaxed twelve defect structures with PBEsol, and then, with r²SCAN, the best at each charge that the defect held. A relaxation stops, often at its first step in the second functional, once it is predicted to gain under 4 meV more in the first or 8 meV in the second, and that gain is counted. One that runs out of steps may have up to 50 meV left. The size correction (after Kumagai and Oba) uses a static permittivity of 7.2 to 8.1 by axis.", "The 4f electrons of Tm are held in the core, so any band edge, level or trapping that they would bring is left out.", "The remaining notes are on the crystal's structure and ground state.", "The gap in r²SCAN is typically 20 to 30% too narrow, by our tests."], "caution": "Some of these results are doubtful; see the notes after them.", "structure": {"cell": {"a": 6.753, "c": 9.888}, "sites": [["Ba", "2a", 0, 0, 0], ["Sn", "2c", "1/3", "2/3", 0], ["Si", "6k", 0.4479, 0.0503, 0.25], ["O", "6k", 0.4173, 0.2774, 0.25], ["O", "12l", 0.0873, 0.41, 0.1144]], "relaxed_in": "r²SCAN", "starting_structure": "a measured one from the Crystallography Open Database"}, "values": {"host_band_gap_eV": 5.8, "stable_charges": null, "transition_levels": [{"charges": "+1/0", "above_valence_band_eV": null, "below_conduction_band_eV": null}, {"charges": "0/-1", "above_valence_band_eV": null, "below_conduction_band_eV": null}], "formation_energy_with_fermi_level_at_valence_band_top_eV": {"+1": -1.15, "0": null, "-1": 7.56}, "formation_energy_with_fermi_level_in_mid_gap_eV": 1.75, "growth_for_these_energies": {"favours_the_defect": "most", "chemical_potentials_from_elements_at_0_K_eV": {"Tm": -6.32, "Ba": -4.86}, "in_equilibrium_with": ["elemental Sn", "solid SiO₂ from the Materials Project", "solid SnO₂ from the Materials Project", "solid Tm₂Si₂O₇ from the Materials Project"]}, "unpaired_electrons_outside_4f_shells": {"+1": 0, "0": 1, "-1": 0}}, "ground_state": {"method": "r²SCAN", "program": "our DFT code", "energy_above_hull_meV_per_atom": 0, "magnetic_order": "none"}, "notes_on_the_results": {"notes": ["Aligned by the mean electrostatic potential, HSE06's valence-band top lies 0.86 eV below r²SCAN's, and its conduction-band bottom 0.29 eV above r²SCAN's, whose gap is 4.65 eV with the supercell's settings. These values leave out spin–orbit coupling, which hardly changes the ground state's gap. Unless it is said below, a deep level stays put while those edges move, so its depth changes by that edge's shift.", "The charges' crossing (+1/−1) lies 4.35 eV above the valence-band top.", "At a charge of +1, it has 6 O at 2.41 Å, where Ba had 6 O at 2.77 Å. At a charge of −1, it has 6 O at 2.05 to 2.52 Å, where Ba had 6 O at 2.77 Å, and 2 O atoms have moved 1.1 to 1.2 Å towards the defect's site. At a charge of 0 the defect has the localised electron. 45% of its orbital is on one Sn, with 35% in all on four O nearby. The Sn's 6 bonds to O, of 2.00 to 2.15 Å, lengthen by between 0.02 and 0.50 Å.", "The following capture's numbers are only for information, and aren't settled, since the energy of one of its two charges isn't. At a charge of 0 the defect can capture a hole from the valence-band top, which frees 3.93 eV. The atoms then move, by 5.0 amu^½ Å in mass-weighted distance, and give 1.97 eV to phonons, so the emission peaks at 1.95 eV. Of that relaxation, 0.35 eV is the correction for the cell's size, mostly for the ions' polarisation beyond it. The motion and its forces are only those within the cell. By the forces that set off that motion, the phonons' mean energy is 57 meV, and so the Huang–Rhys factor is 35. That makes the band 0.79 eV wide at half its height in the cold, and 0.88 eV at 300 K. The two states' parabolas cross 0.48 eV up, which is the classical barrier to capture without light. Any error in HSE06's gap passes into these energies.", "At a charge of 0 the electron is loosely trapped. In our tests such ones came out up to 1.1 eV deeper than in HSE06, so that charge's energy and levels aren't settled.", "These numbers aren't settled, and are only for information. The charges that came out stable are +1, 0 and −1. With the Fermi level at the valence-band top, the formation energy came out at 2.78 eV at a charge of 0. A localised carrier's energy is from an orbital of the distorted cell without it, and moves with its band edge from r²SCAN to HSE06. Counted from the valence-band top, the runs put the level (+1/0) at 3.93 eV and the level (0/−1) at 4.78 eV.", "O₂ is taken as no richer than at 1000 K and 1 bar, and all else is at 0 K. With the Fermi level less than 1.15 eV above the valence-band top its energy is below zero, so it would form until it had pushed the Fermi level back.", "Only the nearest neighbours are listed, so longer bonds may be left out. HSE06 often makes so wide a gap too narrow, by a few tenths of an eV or, in the widest, by over 2 eV, so levels may lie further from one edge or both than is given, and one just inside the true gap may be missed. The edges' error also passes into the formation energies of charged states, and of those with a shallow or localised carrier."]}, "run_times": {"this_property": ["Our DFT code, r²SCAN single point (28 atoms, 48 k-points): 6 s on 16 vCPUs (AMD EPYC).", "Our DFT code, HSE06 single point with band energies (28 atoms, 18 k-points, bands at 1 k-point): 85 s on 16 vCPUs (AMD EPYC).", "Our DFT code, r²SCAN single point with band energies (28 atoms, 75 k-points, bands at 4 k-points): 21 s on 4 vCPUs (AMD EPYC).", "Our DFT code, r²SCAN DFPT Γ-point phonons, permittivity and Born charges with their ground state (28 atoms, 48 k-points, further k-points of its own for the field's response): 3.0 min on 4 vCPUs (AMD EPYC 9R45).", "pydefect, finite-size charge corrections, 15 runs: 2 to 4 s each on 4 vCPUs, summing to 41 s.", "Its runs, timed or not, include those on the perfect crystal, and any on an element, but not those behind its hull of competing phases."]}}